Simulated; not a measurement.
{"formula": "MnVF4", "space_group": "Cmmm", "property": "lattice thermal conductivity", "of": {"temperature_K": 600}, "method": {"name": "the phonons' Boltzmann equation with three-phonon, four-phonon and isotope scattering but none by spins, and wave-like tunnelling between branches, on forces from r²SCAN+U", "program": "The DFT code, phono3py 4.13 and FourPhonon 1.3, with our own scripts for the force constants", "known_error": "In our tests near 300 K, some in PBEsol, crystals that were too anharmonic for this method or had imaginary modes came out at 0.3 to 4 times the measured value."}, "notes": ["The crystal is taken as perfectly ordered, and any mixing of its elements on one kind of site, as in a solid solution, would usually lower the conductivity, and greatly if their masses differ widely.", "The forces are those of the ferrimagnetic state that was calculated, at 0 K. Heat that the spins carry is left out, and so is their scattering of phonons. That scattering would lower the lattice's part, above all where the spins are disordered. In our test at 300 K, MnF₂, MnO and MnTe, and NiO and Fe₂O₃ with a U, came out at 0.7 to 1.4 times their measured conductivities, but Cr₂O₃ at 3.4 times.", "An element's sites are numbered in the order in which the structure lists them.", "Wavevectors q are in the reciprocal axes of the conventional cell.", "The remaining notes are on the crystal's structure and ground state.", "In our tests on five chlorides and bromides, the gap in r²SCAN with a U was up to 1.5 eV too narrow. We have tested no fluoride, whose gap may be several eV too narrow.", "r²SCAN+U can choose the wrong magnetic order, or give one to a crystal that really has none."], "caution": "Some of these results are doubtful; see the notes after them.", "structure": {"cell": {"a": 6.849, "b": 6.861, "c": 3.286}, "sites": [["Mn", "2a", 0, 0, 0], ["V", "2c", 0.5, 0, 0.5], ["F", "4g", 0.3085, 0, 0], ["F", "4j", 0, 0.1967, 0.5]], "relaxed_in": "r²SCAN+U (U = 1.7 eV on Mn and 1 eV on V)", "starting_structure": "a calculated one from the Alexandria database"}, "values": {"conductivity_W_per_m_K": null}, "ground_state": {"method": "r²SCAN+U", "program": "dft", "energy_above_hull_meV_per_atom": 3, "magnetic_order": "ferrimagnetic"}, "notes_on_the_results": {"notes": ["The conductivity isn't settled, since in displacements as large as thermal motion's at 600 K the cubic forces are 31.7% of the harmonic ones, and we trust force constants of the lattice at rest only up to 30%. Its phonons' widths are on average 5.5% of their frequencies. The fitted force constants give no imaginary phonon.", "The solution itself came to 4.38 W/(m K), as a mean over directions. That and the figures below may be far off, and count as no values. In our tests, crystals that were too anharmonic mostly came out at 0.4 to 0.9 times their measured conductivities, but CuI at 4 times. The force constants were fitted to the forces in 156 randomly displaced supercells, with Born charges found by perturbation theory with PBEsol+U, on the crystal as relaxed in that, with a U of 3.9 eV on Mn and 2.4 eV on V.", "By direction, the solution came to 3.25 W/(m K) along a, 3.56 along b and 6.35 along c.", "The heat capacity is 3.09 MJ/(m³ K). In displacements as large as classical thermal motion's, the cubic forces are 32% of the harmonic ones. The strongest bonds set that figure, which says little of a loosely held atom. Over all the modes, most of which carry little heat, the phonons' widths are on average 5.5% of their frequencies. Four-phonon collisions make 23% of the scattering of those that carry the heat.", "Half of the heat is carried by phonons below 90 cm⁻¹, and nine tenths below 220, in a spectrum that reaches 524. Half is carried by free paths of over 6.8 nm, in modes that hold 3.0% of the heat capacity. Half is carried by phonons that are faster than 2.9 km/s, and half by those that live longer than 2.1 ps. These medians follow whichever modes still carry the heat, so more scattering can raise them.", "By frequency, in steps of 50 cm⁻¹ from zero, the shares of the heat are 23, 34, 19, 11, 5 and 4%, with 3% above 300. By branch, counted from the lowest at each wavevector, the first 6 carry 27, 23, 9, 14, 6 and 3%, and the other 12 together 19%.", "These are the 8 modes with the largest shares of the heat on this mesh of 1,666 wavevectors, each with its number of equivalent wavevectors, its frequency, speed and lifetime, and their joint share: branch 3 at q = (0, 0, 1/17), ×2, 42 cm⁻¹, 6.9 km/s, 15 ps, 1.9%; branch 1 at q = (1/7, 1/7, 1/17), ×8, 33 cm⁻¹, 2.9 km/s, 19 ps, 1.5%; branch 2 at q = (0, 1/7, 1/17), ×4, 34 cm⁻¹, 3.7 km/s, 20 ps, 1.4%; branch 2 at q = (1/7, 0, 1/17), ×4, 33 cm⁻¹, 3.6 km/s, 16 ps, 1.1%; branch 4 at q = (1/7, 1/7, 2/17), ×8, 96 cm⁻¹, 6.2 km/s, 3.5 ps, 1.1%; branch 1 at q = (0, 1/7, 1/17), ×4, 21 cm⁻¹, 2.6 km/s, 28 ps, 1.0%; branch 1 at q = (0, 0, 1/17), ×2, 18 cm⁻¹, 2.9 km/s, 45 ps, 1.0%; branch 2 at q = (0, 0, 1/17), ×2, 18 cm⁻¹, 2.9 km/s, 44 ps, 1.0%. The modes nearest Γ also stand for the longer waves that the mesh misses, so their shares, and those of the lowest frequencies, depend on the mesh. The four-phonon rates are sampled at random, so the lifetime and share of a mode that is scattered mostly that way can be far off.", "It would be 32% higher without four-phonon scattering, the same with one isotope of each element, and 1% lower by relaxation times, which treat every collision as resisting the flow. Tunnelling between modes gives 10% of it, or 0.44 W/(m K), which is left out of the shares of the heat above. Our own correction for the longest sound waves, which phono3py's mesh samples poorly, gives 6% of the conductivity. In grains of 100 nm, whose walls scatter every phonon, it is 3.85 W/(m K), or 88% as much. That includes 0.44 W/(m K) of tunnelling, which was calculated again with the walls' scattering added to the modes' widths. Of the heat in those grains, tunnelling aside, half is carried below 96 cm⁻¹ and nine tenths below 234, and the lowest three branches carry 54%. With tunnelling, the conductivity within such a grain is 2.87 W/(m K) along a, 3.13 along b and 5.53 along c. Tunnelling isn't calculated again for the mean values without four-phonon scattering and with one isotope of each element, but is held at 0.44 W/(m K).", "By the fitted force constants, the lowest optical mode at Γ is 53 cm⁻¹, with 100% of its kinetic energy on F (50% on F1 and 50% on F2); and the lowest mode of the waves that double the cell, at q = (1, 0, 1/2), is 54 cm⁻¹, moving the atoms mostly along b, with 52% of its kinetic energy on F (33% on F1 and 18% on F2) and 48% on Mn. A mode can be low because its atoms are heavy, so these shares needn't show which atom is held most loosely.", "At 600 K its phonons are strongly damped. Heat then also shifts their frequencies, which is left out, and can change the value by a third or more.", "A separate calculation of its harmonic spectrum, by frozen waves, found no imaginary mode at its own wavevectors."]}, "run_times": {"this_property": ["Drawing of randomly displaced supercells: 1 s on 4 vCPUs (AMD EPYC).", "r²SCAN+U single point, 98 runs (spin-polarised): from 6 s (30 atoms, 15 k-points) to 27 s (30 atoms, 36 k-points) on 16 vCPUs, summing to 21 min.", "r²SCAN+U single point, 62 runs (spin-polarised): from 18 s (18 atoms, 3×3×3 k-mesh) to 31 s (24 atoms, 18 k-points) on 4 vCPUs (AMD EPYC), summing to 25 min.", "PBEsol+U single point, 2 runs (6 atoms, spin-polarised): 7 s (128 k-points) and 13 s (512 k-points) on 4 vCPUs (AMD EPYC).", "PBEsol+U relaxation (6 atoms, 128 k-points, spin-polarised, 6 steps): 11 s on 4 vCPUs (AMD EPYC).", "PBEsol+U single point with band energies, 2 runs (6 atoms, 512 k-points, spin-polarised): 8 s (bands at 12 k-points) and 15 s (bands at 142 k-points) on 4 vCPUs (AMD EPYC).", "PBEsol+U DFPT permittivity and Born charges with their ground state (6 atoms, 180 k-points, further k-points of its own for the field's response, spin-polarised): 35 s on 4 vCPUs (AMD EPYC).", "phono3py and FourPhonon, phonon Boltzmann transport with three-phonon scattering and randomly sampled four-phonon processes, after a fit of force constants to given forces (6 atoms, 1,666 three-phonon q-points): 5.6 min on 16 vCPUs (AMD EPYC).", "Together these used 8.8 vCPU-hours."]}}